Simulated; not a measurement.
{"material": "perovskite SrHfO₃ with 2 In for Hf and 1 O vacancy in 8 formula units, in the lowest arrangement found, stress-free", "wanted": "its permittivity, soft modes and gap, as a capacitor's dielectric", "series": ["perovskite SrMO₃ with 2 In for M and 1 O vacancy in 8 formula units, in the lowest arrangement found, stress-free: M changes", "perovskite SrHfO₃ with 2 M for Hf and 1 O vacancy in 8 formula units, in the lowest arrangement found, stress-free: M changes", "perovskite AHfO₃ with 2 In for Hf and 1 O vacancy in 8 formula units, in the lowest arrangement found, stress-free: A changes"], "method": "Plane-wave PAW DFT in VASP 6.6.1 (a patched build, r10), at 0 K and without spin, in a neutral periodic cell, Sr₈Hf₆In₂O₂₃. It has a cutoff of 600 eV, mostly the GW potentials, a correction for Pulay stress, and 8 k-points, moved a quarter of a step off Γ. The learned potential PET-MAD relaxed all 11 distinct arrangements of the added and missing atoms. It then searched for distortions from 188 shaken starts, and PBEsol relaxed its lowest 2 minima and went on from the lowest. The arrangements had two searches, of which the second and longer favoured symmetric ones, and replaced the first only if PBEsol put it 3 meV per formula unit lower. As the cell repeats, its added In atoms form endless rows of sites under 4 Å apart. Each functional relaxed the atoms and the lattice itself, and went on downhill wherever a vibration at Γ was unstable, alone or with a strain, whose stiffness was taken from the learned potential. So only distortions with this cell's period were tried. Force constants are by central differences: along all 114 directions in PBEsol, and along the soft and polar ones (18 in r²SCAN+rVV10 and 19 in the LDA) in the others, with PBEsol's between the rest. Optical permittivities and Born charges are by perturbation theory, which VASP doesn't have for meta-GGAs. So each permittivity that is labelled r²SCAN+rVV10 has that functional's structure and forces, but PBEsol's optical part and Born charges on that structure. For fields of 1 MV/cm, the atoms are relaxed at fixed strain under the field's forces on their zero-field Born charges, with the symmetry that the field leaves. Gaps are on a finer mesh through Γ. A hybrid's is for the r²SCAN+rVV10 structure, as PBEsol's gap there plus the hybrid's change from it on a coarse mesh. The dielectric-dependent hybrid is PBE0 with its share of exact exchange set to 1 over PBEsol's mean optical permittivity there.", "definitions": "Permittivities are relative and at fixed strain, for one domain with classical ions at 0 K, and have no part from moving walls, hopping defects or carriers. a, b and c are the conventional axes of the ideal perovskite structure, as this cell deforms them. Where it shears them, values along a, b and c are along the three perpendicular directions that lie nearest to them. A mean is a third of the trace. A numerical range is for every force constant being 0.1 eV/Å² stiffer or softer, and a permittivity is given as over a value where a direction that carries a dipole is too flat to resolve. The permittivity between two fields is the change in electric displacement over the change in field, each applied to the relaxed cell. An axis's soft mode is the lowest transverse vibration that gives at least a tenth of the ions' permittivity along it, or else the one that gives most. Where several give about a tenth, a slight change in the forces can change which that is. A negative frequency is an imaginary one. A polar distortion is one that allows a polarisation which the ions on their ideal sites wouldn't, and may be only a dopant's off-centring. Shifts are from the nearest ideal sites, less the anions' mean shift. Their polarisation has no part from the electrons, and includes that of the atoms that move around a dopant or vacancy, which isn't ferroelectricity. Space groups hold within 0.012 Å, and coordinations are Hoppe's effective ones. A cell's framework is the bonds of the cations on Hf's sites, up to 1.3 times each one's mean length. The cell counts as its phase while it keeps most of the ideal framework's bonds, gains few others, and keeps roughly its shape, so it may be tilted, distorted, or rebuilt around a dopant.", "known_errors": ["Against measurements, where the first method is judged by marks that were set beforehand. In these checks alone, a cell with any polar distortion counts as having a 1/ε of 0, since none of the measured crystals is ferroelectric.", "1/ε of zirconates, hafnates, scandates and like perovskites at room temperature, in r²SCAN+rVV10, PBEsol and the LDA: 22 values are off by a mean 10%, 13% and 11%, or with signs −2.5%, −8% and −2.3% (mark 20%). That passes.", "1/ε between undoped oxides or their axes, in r²SCAN+rVV10, PBEsol and the LDA: 20 changes are off by 23%, 24% and 26% of their mean size (mark 50%); the sign is right in 20, 20 and 20 of 20 (mark 80%). That passes. Scored again afterwards, with each polar cell's own permittivity: 20 changes are off by 24%, 26% and 26% of their mean size; the sign is right in 20, 19 and 20 of 20.", "1/ε with doping or alloying, in rutile, perovskites and MgO, where Al in rutile has only a sign, in r²SCAN+rVV10, PBEsol and the LDA: 7 changes are off by 132%, 122% and 136% of their mean size (mark 50%); the sign is right in 8, 5 and 7 of 10 (mark 80%). That misses. Scored again afterwards, with each polar cell's own permittivity: 7 changes are off by 62%, 72% and 63% of their mean size; the sign is right in 8, 6 and 7 of 10.", "The permittivity in a field has no check against measurements for such oxides.", "Undoped oxides' soft modes at room temperature, in r²SCAN+rVV10, PBEsol and the LDA: 11 values are off by a mean 17%, 27% and 15%, or with signs −14%, −27% and −9% (mark 15%). That misses.", "Undoped oxides' lattice constants at room temperature, in r²SCAN+rVV10, PBEsol and the LDA: 12 values are off by a mean 0.2%, 0.3% and 1.2%, or with signs −0.2%, −0.3% and −1.2% (mark 0.5%). That passes.", "Undoped oxides' optical permittivity, which for the first method is PBEsol's on its structure, in r²SCAN+rVV10, PBEsol and the LDA: 7 values are off by a mean 15%, 16% and 15%, or with signs 15%, 16% and 15% (mark 10%). That misses.", "Undoped oxides' gaps, mostly optical ones, in HSE06, the dielectric-dependent hybrid, r²SCAN+rVV10, PBEsol and the LDA: 18 values are off by a mean 8%, 6%, 29%, 42% and 40%, or with signs −2.6%, 3.0%, −29%, −42% and −40% (mark 10%); 11 changes are off by 38%, 20%, 38%, 48% and 43% of their mean size (mark 50%); the sign is right in 10, 11, 10, 9 and 10 of 11 (mark 80%). That passes.", "A ferroelectric cell's permittivity is that of one frozen domain. So a dopant or strain that makes it more polar can lower it here, and yet raise it at room temperature, by bringing the Curie point nearer. No such permittivity has a check against measurements.", "A finer k-mesh moved a soft mode's force constant by up to 0.1 eV/Å² in rutile, anatase and SrTiO₃, which is about 3% of a permittivity of 100, and 30% of one of 1,000. Equivalent axes can differ by as much. Four cases were repeated whole on finer meshes, which moved their gaps by under 1%.", "In the first 63 repeats in Quantum ESPRESSO, with other potentials, PBEsol's 1/ε differed by a median 3%. Soft crystals differed more: KTaO₃'s permittivity was about 330 here and 2,500 there, and BaO's 109 and 75.", "A doped cell is one arrangement, and not an average over them. So the arrangement, and the cell's shape, can decide the sign of a change, and of a trend with the share.", "The learned potential slightly favours polar forms. Of the first 135 cells that were searched again from another seed, two ended lower, by 1 and 4 meV per formula unit. "], "static_permittivity_along_a_b_c": {"r²SCAN+rVV10": [25.3, 22.8, 22.6], "PBEsol": [28.1, 24.0, 24.1], "LDA": [25.8, 22.3, 22.5]}, "mean_static_permittivity": {"r²SCAN+rVV10": 23.6, "PBEsol": 25.4, "LDA": 23.5}, "principal_static_permittivities": {"r²SCAN+rVV10": [20.9, 24.5, 25.3], "PBEsol": [22.5, 25.6, 28.1], "LDA": [21.1, 23.7, 25.8]}, "optical_permittivity_along_a_b_c": {"PBEsol on the r²SCAN+rVV10 structure": [4.29, 4.5, 4.5], "PBEsol": [4.29, 4.5, 4.5], "LDA": [4.3, 4.51, 4.5]}, "along a (the most polarisable axis in PBEsol)": {"static_permittivity's_numerical_range": {"r²SCAN+rVV10": [24.7, 26.0], "PBEsol": [27.3, 29.0], "LDA": [25.1, 26.5]}, "permittivity_between_fields_of_±1_MV_per_cm": {"r²SCAN+rVV10": 25.2, "PBEsol": 28.0, "LDA": 25.8}, "polarisation_gained_in_each_field_uC_per_cm2": {"r²SCAN+rVV10": [2.14, 2.14], "PBEsol": [2.39, 2.39], "LDA": [2.2, 2.2]}, "energy_stored_in_each_field_J_per_cm3": {"r²SCAN+rVV10": [1.06, 1.06], "PBEsol": [1.2, 1.2], "LDA": [1.1, 1.1]}}, "soft_mode_along_a_b_c_per_cm": {"r²SCAN+rVV10": [129, 222, 222], "PBEsol": [191, 216, 216], "LDA": [196, 256, 222]}, "its_share_of_the_ions'_permittivity": {"r²SCAN+rVV10": [0.12, 0.13, 0.1], "PBEsol": [0.36, 0.13, 0.12], "LDA": [0.34, 0.1, 0.12]}, "the_cell's_lowest_and_highest_optical_vibration_per_cm": {"PBEsol": [61, 795]}, "gap_eV": {"r²SCAN+rVV10": 2.73, "PBEsol": 2.39, "LDA": 2.42, "HSE06": 3.74, "dielectric-dependent hybrid": 4.28}, "dielectric-dependent_hybrid's_share_of_exact_exchange": 0.226, "space_group": {"r²SCAN+rVV10": "Pm, with a polar distortion", "PBEsol": "Pm, with a polar distortion", "LDA": "Pm, with a polar distortion"}, "a_b_c_A": {"r²SCAN+rVV10": [4.077, 4.082, 4.09], "PBEsol": [4.075, 4.079, 4.087], "LDA": [4.037, 4.043, 4.051]}, "angles_deg": {"r²SCAN+rVV10": [90.3, 90.0, 90.0], "PBEsol": [90.5, 90.0, 90.0], "LDA": [90.5, 90.0, 90.0]}, "volume_per_formula_unit_A3": {"r²SCAN+rVV10": 68.06, "PBEsol": 67.93, "LDA": 66.11}, "mean_polar_shift_of_Hf_along_a_b_c_A": {"r²SCAN+rVV10": [0.0, 0.022, 0.023], "PBEsol": [0.0, 0.022, 0.026], "LDA": [0.0, 0.022, 0.025]}, "polarisation_of_the_ions'_shifts_by_formal_charges_uC_per_cm2": {"r²SCAN+rVV10": 2.8, "PBEsol": 3.0, "LDA": 3.0}, "mean_angle_at_the_anions_that_join_octahedra_deg": {"r²SCAN+rVV10": 156.6, "PBEsol": 155.4, "LDA": 154.6}, "what_explains_them_in_r²SCAN+rVV10": {"by_element": {"Sr": {"mean_bond_A": 2.67, "shortest_bond_A": 2.42, "coordination": 7.6, "largest_shift_A": 0.22, "mean_PBEsol_born_charge_along_a_b_c_e": [2.52, 2.47, 2.49]}, "Hf": {"mean_bond_A": 2.079, "shortest_bond_A": 2.065, "coordination": 6.0, "largest_shift_A": 0.04, "mean_PBEsol_born_charge_along_a_b_c_e": [5.67, 5.61, 5.58]}, "In": {"mean_bond_A": 2.093, "shortest_bond_A": 2.027, "coordination": 5.0, "largest_shift_A": 0.1, "mean_PBEsol_born_charge_along_a_b_c_e": [2.21, 3.62, 3.66]}, "O": {"largest_shift_A": 0.59, "mean_PBEsol_born_charge_along_a_b_c_e": [-2.55, -2.64, -2.64]}}, "framework's_bonds": {"ideal": 46, "lost": 0, "new": 0}, "cations_on_the_sites_beside_each_anion_vacancy": ["In In"], "valence_edge": {"over_the_mean_potential_at_the_oxygen_cores_eV": 121.76, "elements'_shares": {"O": 0.88, "In": 0.08}}, "conduction_edge": {"over_the_mean_potential_at_the_oxygen_cores_eV": 124.49, "elements'_shares": {"O": 0.37, "In": 0.33, "Hf": 0.19, "Sr": 0.12}}}, "changes": {"from": "perovskite SrHfO₃, stress-free", "1000 over the mean static permittivity": {"r²SCAN+rVV10": 6.0, "PBEsol": 6.1, "LDA": 6.5, "methods_agree_on_the_sign": "yes"}, "the permittivity between fields of ±1 MV/cm along the most polarisable axis": {"r²SCAN+rVV10": -2.9, "PBEsol": -3.4, "LDA": -3.4, "methods_agree_on_the_sign": "yes"}, "the gap, in eV": {"r²SCAN+rVV10": -2.05, "PBEsol": -1.79, "LDA": -1.72, "HSE06": -2.12, "dielectric-dependent hybrid": -2.11, "methods_agree_on_the_sign": "yes"}}, "r²SCAN+rVV10_structure": {"cell_A": [[8.153, 0.0, 0.0], [0.0, 8.164, -0.024], [0.0, -0.024, 8.179]], "fractional_positions": {"Sr": "0.0000 0.9942 0.0187; 0.0000 0.9786 0.5070; 0.0000 0.4854 0.0090; 0.0000 0.4883 0.5182; 0.5000 0.0028 0.9917; 0.5000 0.0186 0.4881; 0.5000 0.5266 0.9975; 0.5000 0.5180 0.4792", "Hf": "0.2529 0.2521 0.2525; 0.2484 0.7520 0.2519; 0.2526 0.7518 0.7520; 0.7471 0.2521 0.2525; 0.7516 0.7520 0.2519; 0.7474 0.7518 0.7520", "In": "0.2388 0.2463 0.7467; 0.7612 0.2463 0.7467", "O": "0.2266 0.2183 0.0028; 0.0000 0.2945 0.2743; 0.2114 0.0016 0.2830; 0.3045 0.2831 0.4989; 0.0000 0.2171 0.6840; 0.3072 0.9979 0.7262; 0.2865 0.7805 0.0033; 0.0000 0.7235 0.2080; 0.2882 0.5026 0.2223; 0.2128 0.7208 0.5020; 0.0000 0.7938 0.7794; 0.2252 0.5022 0.7891; 0.7734 0.2183 0.0028; 0.5000 0.2067 0.2199; 0.7886 0.0016 0.2830; 0.6955 0.2831 0.4989; 0.6928 0.9979 0.7262; 0.7135 0.7805 0.0033; 0.5000 0.7806 0.2880; 0.7118 0.5026 0.2223; 0.7872 0.7208 0.5020; 0.5000 0.7026 0.7257; 0.7748 0.5022 0.7891"}}, "run_times": ["a search with the learned potential PET-MAD (39 atoms): 388 s on 16 vCPUs (AMD EPYC).", "a search with the learned potential PET-MAD (39 atoms): 462 s on 32 vCPUs (AMD EPYC).", "PBEsol relaxation in VASP, 3 runs (39 atoms): 433 to 692 s each on 32 vCPUs (AMD EPYC).", "PBEsol forces on displaced atoms in VASP, 8 runs (39 atoms): 1,436 to 2,513 s each on 32 vCPUs (AMD EPYC, Intel Xeon).", "r²SCAN+rVV10 relaxation in VASP (39 atoms): 1,157 s on 32 vCPUs (Intel Xeon).", "PBEsol permittivity and Born charges by perturbation theory in VASP, 2 runs (39 atoms): 4,421 to 6,044 s each on 32 vCPUs (AMD EPYC, Intel Xeon).", "r²SCAN+rVV10 forces on displaced atoms in VASP, 6 runs (39 atoms): 765 to 1,548 s each on 32 vCPUs (AMD EPYC, Intel Xeon).", "r²SCAN+rVV10 relaxation under constant forces in VASP (39 atoms): 1,047 s on 32 vCPUs (AMD EPYC).", "r²SCAN+rVV10 levels on a fine mesh in VASP (39 atoms): 993 s on 32 vCPUs (AMD EPYC).", "PBEsol relaxation under constant forces in VASP (39 atoms): 271 s on 32 vCPUs (Intel Xeon).", "PBEsol levels on a fine mesh in VASP, 2 runs (39 atoms): 412 to 430 s each on 32 vCPUs (Intel Xeon).", "LDA relaxation in VASP (39 atoms): 506 s on 32 vCPUs (Intel Xeon).", "LDA forces on displaced atoms in VASP, 5 runs (39 atoms): 175 to 1,037 s each on 32 vCPUs (AMD EPYC, Intel Xeon).", "LDA permittivity and Born charges by perturbation theory in VASP (39 atoms): 5,211 s on 32 vCPUs (Intel Xeon).", "LDA relaxation under constant forces in VASP (39 atoms): 329 s on 32 vCPUs (AMD EPYC).", "LDA levels on a fine mesh in VASP (39 atoms): 683 s on 32 vCPUs (AMD EPYC).", "HSE06 single point in VASP (39 atoms): 1,150 s on 32 vCPUs (AMD EPYC).", "dielectric-dependent hybrid single point in VASP (39 atoms): 1,673 s on 32 vCPUs (AMD EPYC)."]}